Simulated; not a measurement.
{"formula": "PtInF6", "space_group": "P-1", "property": "a calculation that gave no result", "of": {"calculation": "magnetocrystalline anisotropy", "settings": {"functional": "r2SCAN", "self-consistent": false}}, "method": {"name": "magnetocrystalline anisotropy, for the crystal as relaxed in r²SCAN", "program": "dft"}, "notes": ["The remaining notes are on the crystal's structure and ground state.", "With spin–orbit coupling a gap in r²SCAN is usually too narrow, so it needn't be nearer the real one than the gap without.", "The magnetic orders were compared without spin–orbit coupling, which is strong on Pt, and can change which is lowest.", "r²SCAN can choose the wrong magnetic order, or give one to a crystal that really has none."], "caution": "The crystal's structure or ground state is in some doubt; see the notes after the results.", "structure": {"cell": {"a": 5.022, "b": 5.111, "c": 5.601, "alpha": 89.51, "beta": 64.25, "gamma": 62.04}, "sites": [["Pt", "1a", 0, 0, 0], ["In", "1g", 0, 0.5, 0.5], ["F", "2i", 0.1462, 0.0969, 0.2463], ["F", "2i", 0.1668, 0.2333, 0.7544], ["F", "2i", 0.4807, 0.4216, 0.2618]], "relaxed_in": "r²SCAN", "starting_structure": "a calculated one from the Alexandria database"}, "ground_state": {"method": "r²SCAN", "program": "dft", "energy_above_hull_meV_per_atom": 71, "magnetic_order": "antiferromagnetic"}, "notes_on_the_results": {"notes": ["The anisotropy is not settled, since second variation couldn't be solved, and self-consistent runs alone aren't made for an order of so low a symmetry. The finest k-mesh has 48 points, with a smearing of 0.05 eV.", "The remaining notes are on the crystal's structure and ground state.", "Without a U, the gap in r²SCAN of a compound with moments on an open d shell can be several times too narrow."]}, "run_times": {"this_calculation": ["r²SCAN single point with force-theorem magnetic anisotropy, stopped by an error (16 atoms, 48 k-points, spin-polarised): 36 s on 16 vCPUs (AMD EPYC).", "r²SCAN single point (16 atoms, 48 k-points, spin-polarised): 16 s on 16 vCPUs (AMD EPYC).", "pymatgen, Ewald sums of magnetic dipoles: 1 s on 4 vCPUs (Intel Xeon).", "Together these used 14 vCPU-minutes."]}}